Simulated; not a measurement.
{"formula": "Y2TiMoO8", "space_group": "I-4", "property": "Seebeck coefficient against doping and temperature", "of": {"carriers": "electrons"}, "method": {"name": "Boltzmann equation at a constant relaxation time, on HSE06's bands with spin–orbit coupling, as our own script fitted them to its levels and r²SCAN's", "program": "The DFT code and BoltzTraP2 26.3.1", "known_error": "In our only tests with gaps over 1 eV in r²SCAN, on three oxides and TiCoSb, whose gaps reach 2.2 eV, it fell short of all 14 measured coefficients, typically by a third."}, "notes": ["BoltzTraP2 interpolated the bands from 148 k-points that symmetry leaves distinct, and misses further points near the edges by about 1 meV.", "Each mass is that of one parabolic band with as many electrons and the same conductivity or Seebeck coefficient.", "While one sign of carrier conducts, the coefficient depends on how the relaxation time changes with energy, and not on its length. The second set of values has scattering in proportion to the density of states, which in doped crystals missed measurements by more, nearly always falling short, and sometimes had the wrong sign.", "Doping only moves the Fermi level in the static crystal's bands, which is crude at 10²¹ per cm³. Phonon drag and polarons are left out, and whether the crystal can be so doped or so heated isn't calculated.", "The remaining notes are on the crystal's structure and ground state.", "The gap in r²SCAN is typically 20 to 30% too narrow, by our tests."], "caution": "Some of these results are doubtful; see the notes after them.", "values": {"net_doping_per_cm3": [1e+18, 1e+19, 1e+20, 1e+21], "seebeck_coefficient_microvolt_per_K": {"300 K": [-689, -490, -293, -109], "600 K": [-756, -558, -360, -165], "900 K": [-791, -592, -394, -196]}, "seebeck_coefficient_with_scattering_by_density_of_states_microvolt_per_K": {"300 K": [-661, -462, -264, -67], "600 K": [-718, -520, -321, -124], "900 K": [-761, -563, -365, -169]}, "seebeck_coefficient_by_axis_microvolt_per_K": {"a": {"300 K": [-687, -489, -291, -106], "600 K": [-753, -554, -356, -161], "900 K": [-786, -588, -389, -191]}, "c": {"300 K": [-870, -672, -474, -253], "600 K": [-873, -675, -475, -262], "900 K": [-879, -681, -482, -277]}}, "conductivity_over_relaxation_time_1e18_per_ohm_m_s": {"300 K": [0.0086, 0.086, 0.85, 7.5], "600 K": [0.0063, 0.063, 0.63, 5.5], "900 K": [0.0046, 0.046, 0.46, 4.1]}, "conductivity_over_relaxation_time_by_axis_1e18_per_ohm_m_s": {"a": {"300 K": [0.013, 0.13, 1.3, 11], "600 K": [0.0092, 0.092, 0.91, 8.0], "900 K": [0.0066, 0.066, 0.65, 5.8]}, "c": {"300 K": [0.00022, 0.0022, 0.024, 0.47], "600 K": [0.00057, 0.0057, 0.058, 0.69], "900 K": [0.00067, 0.0067, 0.067, 0.7]}}, "fermi_level_above_the_conduction_band_bottom_eV": {"300 K": [-0.15, -0.1, -0.03, 0.05], "600 K": [-0.36, -0.24, -0.12, 0.02], "900 K": [-0.59, -0.41, -0.23, -0.04]}, "conductivity_mass_in_electron_masses": {"300 K": [3.3, 3.3, 3.3, 3.7], "600 K": [4.4, 4.4, 4.5, 5.1], "900 K": [6.1, 6.1, 6.2, 6.9]}, "seebeck_mass_in_electron_masses": {"300 K": [4.5, 4.5, 4.5, 4.0], "600 K": [3.8, 3.8, 3.8, 3.5], "900 K": [3.3, 3.3, 3.3, 3.1]}, "highest_power_factor_over_relaxation_time_1e10_W_per_m_K2_s": {"300 K": 10, "600 K": 15, "900 K": 16}, "doping_at_that_power_factor_per_cm3": {"300 K": 4e+20, "600 K": 8e+20, "900 K": 1e+21}, "seebeck_coefficient_at_that_power_factor_microvolt_per_K": {"300 K": -168, "600 K": -184, "900 K": -196}, "gap_of_these_bands_eV": 3.81}, "structure": {"cell": {"a": 5.138, "c": 11.02}, "sites": [["Y", "2a", 0, 0, 0], ["Y", "2c", 0, 0.5, 0.25], ["Ti", "2b", 0, 0, 0.5], ["Mo", "2d", 0, 0.5, 0.75], ["O", "8g", 0.1613, 0.2517, 0.834], ["O", "8g", 0.1695, 0.7467, 0.4114]], "relaxed_in": "r²SCAN", "starting_structure": "a guess, made by putting other elements into another crystal's structure, and relaxing or resizing it with learned potentials"}, "ground_state": {"method": "r²SCAN", "program": "dft", "energy_above_hull_meV_per_atom": 0, "magnetic_order": "none"}, "notes_on_the_results": {"notes": ["The bands are r²SCAN's, corrected by a fit to HSE06's own levels at 41 k-points. Near the edges the fit misses a point that is left out of it by about 1 meV, on average.", "The bands have a gap of 3.81 eV, against a gap of 2.77 eV in r²SCAN with spin–orbit coupling.", "Within 0.3 eV of their bottom, the conduction bands have minima at the zone-boundary point k = (0.5, 0.5, 0) (one valley), at the zone-boundary point k = (0, 0, 1) (one valley, 0.07 eV higher) and at the zone-boundary point k = (0, 0, 1) (one valley, 0.25 eV higher). Here k is in the reciprocal axes of the conventional cell. Valleys with a barrier of under 15 meV between them count as one.", "The values without an axis are for grains of all orientations side by side. It can conduct under 5% as well along c as it does at best, so the coefficient there is of little use.", "The highest power factor is sought among the dopings of 10¹⁷ to 10²¹ per cm³ that give the coefficient the carriers' own sign, and leave the Fermi level within 0.5 eV of the gap. At 900 K it is still rising at one of those limits."]}, "run_times": {"this_property": ["r²SCAN+SOC single point with band energies, 4 runs (12 atoms, 75 k-points): from 13 s (bands at 8 k-points) to 50 s (bands at 129 k-points) on 16 vCPUs (Intel Xeon), summing to 1.7 min.", "Gaussian-process model of a hybrid's correction to the bands, 3 runs: 1 to 2 s each on 4 vCPUs (Intel Xeon), summing to 5 s.", "HSE06+SOC single point with band energies, 2 runs (12 atoms, 32 k-points, light settings): 2.3 min (bands at 15 k-points) and 2.4 min (bands at 18 k-points) on 16 vCPUs (Intel Xeon).", "BoltzTraP2, band interpolation and Boltzmann transport (12 atoms, 16 bands, 148 irreducible k-points): 8 s on 4 vCPUs (Intel Xeon).", "BoltzTraP2, band interpolation and search for valleys (12 atoms, 16 bands, 148 irreducible k-points): 2 s on 4 vCPUs (Intel Xeon).", "Together these used 1.7 vCPU-hours."]}}